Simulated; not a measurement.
{"material": "amorphous SiO₂/largely crystalline HfO₂ with an oxide layer of 50% Ta and 50% Tl", "family": "dipole layers between amorphous silica and largely crystalline hafnia", "design": {"dopant": "Tl", "codopant": "Ta", "share": 50}, "added_cations_1e14_per_cm2": {"Ta": 3.63, "Tl": 3.63}, "method": "Learned potentials made this structure. NEP89 quenched the two films, and PET-MAD relaxed them, and then, with every mass set to 25 u, melted the middle of the stack at 5000 K, held it at 3200 K for 4.5 ps, cooled it to 1400 K in 9 ps and then to 100 K, and relaxed it. r²SCAN at 500 eV (PAW, Γ point, dipole correction) then relaxed it for up to 12 steps, towards 0.12 eV/Å. Atoms tagged 0 stayed where the potentials put them, and those tagged 2 moved as one body. The undoped stacks' and crystalline oxides' values were calculated beforehand in the DFT code, with the same PAW files. A threshold shift is the vacuum step of a blank, which is the same stack with a layer of HfO₂, less this stack's.", "check_against_measurements": "This method missed its check: for six elements, differences between mean shifts were 0.32 V off, where 0.25 was allowed and predicting no change gives 0.44. That supports a large change's direction, and not its size. The other quantities are unchecked. No measured shift was compared for Tl.", "limits": "There is no silicon channel, gate metal or fixed charge, and the layer was put at the interface by hand. The potentials have no explicit long-range electrostatics. PET-MAD's energies favour large dipoles more than r²SCAN's do, so it probably exaggerates differences between layers. The slab's free faces can set its gap. The melt's height is fixed by an assumed volume for each oxide, which the added thickness mostly repeats.", "note": "This is one small glass. Its step scatters from glass to glass by 0.6 to 1.2 V, depending on the layer, so only the mean of many is a prediction. A state's shares are as the DFT code divides it among the atoms, and another division would give other shares.", "zero_of_the_shifts": "The blank only adds HfO₂ to HfO₂, which should shift nothing, yet its vacuum step lies 0.26 ± 0.05 V from that of the stack with no layer, for an unknown cause. So the zero of these shifts is unsure by about that much, and those from the blank were mostly more negative than the measured ones.", "threshold_shift_of_all_cells_V": {"mean": -0.627, "standard_error": 0.073, "cells": 128, "mean_from_the_stack_with_no_layer": -0.362}, "r2SCAN": {"vacuum_step_hafnia_less_silica_eV": -1.639, "slab_gap_eV": 3.422, "highest_filled_state_shares": {"O": 0.58, "Si": 0.0, "Hf": 0.03, "Ta": 0.04, "Tl": 0.35}, "lowest_empty_state_shares": {"O": 0.34, "Si": 0.01, "Hf": 0.05, "Ta": 0.12, "Tl": 0.49}, "threshold_shift_V": 0.363, "largest_force_left_eV_per_angstrom": 0.058, "dopants": {"Ta": {"effective_coordination_number": 4.84, "oxygen_bond_angstrom": 1.937, "share_of_its_oxygens_on_Si": 0.28, "share_of_its_oxygens_on_Hf": 0.5}, "Tl": {"effective_coordination_number": 5.05, "oxygen_bond_angstrom": 2.797, "share_of_its_oxygens_on_Si": 0.29, "share_of_its_oxygens_on_Hf": 0.67}}, "Si_O_Si_bridges": 45, "oxygens_on_one_Si": 6, "O_O_bonds": 0}, "structure_from_the_learned_potentials": {"cell_angstrom": [10.5, 10.5, 29.0], "elements": "O O O O O O Si O Si Si Si O O O O O Si Si Si O O O O O O Si Si Si O O O Si O O O O Si O O O O Si O O O O Si Si O O Si Si O O Si O O O O O Si Si Si Si O O O Si O O O Si O O Hf O O Hf Hf Hf O O O Hf O O O O Hf O O O Hf O O Hf O O O O Hf O Hf O O Hf O O O O O O Hf Hf Hf O Hf Hf O O O Hf Hf O Hf O O O Hf O Hf O O O O O O O O Hf Hf O O Hf O Ta O O O Tl O Tl O Ta O O O Ta O O O Tl Ta Tl", "tags": "01000110010010111010110110011101111010000110111101110000110000011010101022221112112112212212212122211122122221112211111112221112121121212122221111111111111111111111", "positions_angstrom": [[2.609, 7.785, 8.056], [3.837, 5.519, 16.276], [5.663, 5.964, 8.273], [4.306, 8.141, 6.108], [8.296, 1.01, 5.945], [6.902, 6.435, 12.338], [7.511, 0.253, 11.174], [8.242, 5.737, 7.268], [5.286, 4.387, 8.207], [7.508, 3.185, 12.18], [10.488, 8.053, 6.222], [6.395, 3.799, 7.198], [4.61, 5.321, 11.814], [2.153, 3.563, 5.488], [5.385, 3.84, 9.711], [0.089, 0.477, 10.722], [1.118, 7.861, 13.158], [8.825, 5.439, 5.782], [1.287, 8.039, 8.884], [3.838, 4.085, 7.545], [4.176, 1.432, 9.187], [1.214, 6.322, 12.528], [0.274, 1.742, 5.778], [7.94, 1.754, 11.64], [2.674, 0.61, 11.189], [6.728, 1.001, 6.275], [0.624, 3.317, 6.022], [1.426, 10.113, 10.962], [7.633, 6.696, 9.657], [8.317, 0.064, 9.79], [6.477, 1.127, 7.903], [5.441, 0.449, 8.983], [8.21, 3.491, 13.625], [5.993, 0.164, 10.52], [1.769, 2.367, 9.381], [6.797, 8.0, 7.292], [0.53, 3.381, 9.178], [1.538, 8.068, 5.704], [9.853, 0.628, 7.973], [2.889, 5.972, 6.033], [6.051, 10.086, 5.851], [0.465, 5.975, 11.093], [9.664, 2.582, 9.531], [4.785, 4.361, 5.128], [1.554, 9.491, 9.476], [0.636, 4.561, 10.309], [3.026, 1.856, 10.226], [9.629, 0.949, 9.513], [9.567, 6.902, 5.484], [7.824, 4.358, 11.099], [5.481, 5.926, 13.051], [7.894, 5.983, 11.099], [9.976, 4.324, 5.452], [4.895, 9.647, 8.173], [7.15, 6.618, 8.086], [6.222, 2.207, 5.291], [1.617, 8.935, 12.045], [1.088, 7.024, 10.079], [7.487, 4.775, 5.019], [0.604, 3.731, 7.577], [3.409, 4.463, 6.011], [5.507, 8.925, 6.854], [6.265, 3.812, 5.577], [4.84, 3.836, 11.234], [2.615, 10.478, 16.206], [0.049, 7.833, 7.874], [5.879, 3.079, 12.217], [2.859, 7.511, 6.473], [9.428, 6.302, 11.465], [9.984, 9.557, 5.873], [4.956, 9.264, 15.365], [9.77, 0.587, 6.366], [8.751, 3.766, 21.967], [1.758, 9.017, 21.974], [7.002, 10.431, 22.452], [3.502, 1.371, 23.981], [0.128, 4.927, 20.332], [3.558, 1.147, 17.612], [1.856, 3.438, 19.698], [5.253, 2.518, 23.555], [1.746, 4.795, 18.209], [6.371, 2.187, 15.7], [3.507, 9.062, 23.932], [10.374, 1.162, 18.027], [8.795, 5.454, 18.472], [1.754, 6.295, 22.164], [7.004, 6.622, 23.976], [2.086, 7.156, 19.318], [7.003, 5.181, 22.451], [1.754, 3.768, 21.97], [8.812, 0.022, 18.303], [5.256, 3.764, 21.968], [3.503, 10.43, 22.455], [7.487, 4.338, 16.319], [8.753, 9.015, 21.97], [5.418, 4.067, 16.094], [0.005, 6.622, 23.978], [5.252, 1.044, 22.166], [7.004, 1.372, 23.977], [5.054, 10.376, 18.16], [0.223, 6.284, 18.692], [3.504, 4.85, 20.198], [8.752, 2.519, 23.552], [3.505, 3.813, 23.926], [6.147, 6.934, 16.557], [1.756, 7.766, 23.556], [1.754, 1.045, 22.166], [0.003, 1.373, 23.979], [3.505, 6.62, 23.977], [3.429, 9.841, 20.248], [9.575, 2.349, 16.629], [4.017, 2.651, 16.488], [0.003, 10.432, 22.455], [3.504, 5.181, 22.45], [8.729, 9.327, 19.842], [6.939, 10.19, 20.408], [5.359, 3.54, 19.886], [3.504, 6.066, 18.326], [6.933, 5.169, 20.297], [8.397, 0.915, 14.692], [5.342, 4.712, 18.175], [5.254, 7.767, 23.552], [1.754, 2.518, 23.554], [0.003, 9.063, 23.93], [5.32, 9.181, 19.696], [3.818, 2.366, 19.48], [10.224, 2.574, 19.476], [8.753, 1.042, 22.164], [1.572, 9.007, 19.888], [5.252, 9.016, 21.967], [6.846, 6.263, 18.444], [10.179, 7.858, 19.753], [5.254, 6.293, 22.162], [1.775, 1.906, 18.272], [7.001, 9.064, 23.927], [3.191, 7.832, 16.985], [7.004, 3.815, 23.928], [7.37, 8.072, 18.997], [0.0, 3.814, 23.925], [0.003, 5.182, 22.452], [8.754, 7.767, 23.555], [8.754, 6.294, 22.164], [0.042, 10.341, 20.381], [8.706, 3.854, 19.851], [1.098, 9.774, 18.08], [1.436, 8.909, 16.302], [1.977, 8.008, 14.544], [7.122, 2.702, 19.522], [10.395, 9.718, 15.605], [8.558, 6.387, 14.893], [3.455, 3.035, 11.246], [7.14, 9.812, 16.46], [0.52, 7.23, 16.931], [8.116, 2.699, 15.415], [0.306, 0.607, 13.228], [5.696, 4.864, 14.254], [4.678, 7.134, 13.74], [9.488, 10.131, 13.797], [4.996, 7.214, 19.135], [10.073, 8.236, 13.475], [8.026, 9.836, 12.393], [3.862, 0.628, 13.965], [4.583, 7.538, 15.635], [1.629, 4.846, 15.437]]}, "structure_after_r2SCAN": {"cell_angstrom": [10.5, 10.5, 29.0], "elements": "O O O O O O Si O Si Si Si O O O O O Si Si Si O O O O O O Si Si Si O O O Si O O O O Si O O O O Si O O O O Si Si O O Si Si O O Si O O O O O Si Si Si Si O O O Si O O O Si O O Hf O O Hf Hf Hf O O O Hf O O O O Hf O O O Hf O O Hf O O O O Hf O Hf O O Hf O O O O O O Hf Hf Hf O Hf Hf O O O Hf Hf O Hf O O O Hf O Hf O O O O O O O O Hf Hf O O Hf O Ta O O O Tl O Tl O Ta O O O Ta O O O Tl Ta Tl", "tags": "01000110010010111010110110011101111010000110111101110000110000011010101022221112112112212212212122211122122221112211111112221112121121212122221111111111111111111111", "positions_angstrom": [[2.609, 7.785, 8.056], [3.274, 5.792, 16.015], [5.663, 5.964, 8.273], [4.306, 8.141, 6.108], [8.296, 1.01, 5.945], [6.739, 6.574, 12.258], [7.376, 0.409, 11.152], [8.242, 5.737, 7.268], [5.286, 4.387, 8.207], [7.38, 3.33, 12.166], [10.488, 8.053, 6.222], [6.395, 3.799, 7.198], [4.502, 5.442, 11.549], [2.153, 3.563, 5.488], [5.398, 3.774, 9.674], [0.029, 0.494, 10.684], [0.953, 8.017, 13.105], [8.825, 5.439, 5.782], [1.284, 8.057, 8.877], [3.838, 4.085, 7.545], [4.07, 1.458, 9.06], [1.075, 6.453, 12.55], [0.274, 1.742, 5.778], [7.843, 1.895, 11.649], [2.638, 0.66, 11.126], [6.728, 1.001, 6.275], [0.624, 3.317, 6.022], [1.388, 10.17, 10.887], [7.62, 6.79, 9.636], [8.226, 0.183, 9.802], [6.477, 1.127, 7.903], [5.371, 0.5, 8.936], [8.001, 3.745, 13.615], [5.874, 0.319, 10.493], [1.67, 2.397, 9.383], [6.797, 8.0, 7.292], [0.457, 3.432, 9.18], [1.538, 8.068, 5.704], [9.853, 0.628, 7.973], [2.889, 5.972, 6.033], [6.051, 10.086, 5.851], [0.37, 6.049, 11.104], [9.582, 2.633, 9.5], [4.785, 4.361, 5.128], [1.539, 9.531, 9.418], [0.535, 4.629, 10.307], [2.971, 1.899, 10.148], [9.566, 1.0, 9.49], [9.567, 6.902, 5.484], [7.705, 4.471, 11.058], [5.227, 6.132, 12.835], [7.798, 6.087, 11.085], [9.976, 4.324, 5.452], [4.895, 9.647, 8.173], [7.15, 6.618, 8.086], [6.222, 2.207, 5.291], [1.558, 9.046, 12.014], [1.04, 7.08, 10.096], [7.487, 4.775, 5.019], [0.604, 3.731, 7.577], [3.409, 4.463, 6.011], [5.507, 8.925, 6.854], [6.265, 3.812, 5.577], [4.764, 3.904, 11.151], [2.17, 10.816, 16.012], [0.049, 7.833, 7.874], [5.756, 3.204, 12.212], [2.859, 7.511, 6.473], [9.331, 6.376, 11.482], [9.984, 9.557, 5.873], [4.403, 9.486, 15.071], [9.77, 0.587, 6.366], [8.159, 4.17, 21.735], [1.166, 9.421, 21.742], [6.409, 10.834, 22.22], [2.909, 1.775, 23.749], [-0.453, 5.333, 20.114], [3.004, 1.475, 17.469], [1.291, 3.827, 19.511], [4.661, 2.922, 23.323], [1.18, 5.145, 17.99], [5.918, 2.45, 15.558], [2.915, 9.466, 23.7], [9.85, 1.454, 18.123], [8.234, 5.843, 18.256], [1.162, 6.699, 21.932], [6.412, 7.025, 23.744], [1.535, 7.492, 19.116], [6.411, 5.584, 22.219], [1.162, 4.171, 21.738], [8.292, 0.243, 18.012], [4.664, 4.168, 21.736], [2.91, 10.834, 22.223], [6.971, 4.637, 16.192], [8.161, 9.419, 21.738], [4.958, 4.38, 15.896], [-0.587, 7.025, 23.746], [4.66, 1.447, 21.934], [6.412, 1.776, 23.745], [4.51, 10.713, 17.947], [-0.336, 6.647, 18.47], [2.929, 5.213, 19.987], [8.16, 2.922, 23.32], [2.912, 4.216, 23.694], [5.522, 7.182, 16.292], [1.163, 8.17, 23.324], [1.162, 1.448, 21.934], [-0.589, 1.776, 23.747], [2.913, 7.023, 23.745], [2.859, 10.206, 20.02], [8.992, 2.694, 16.762], [3.505, 2.956, 16.312], [-0.589, 10.836, 22.223], [2.912, 5.584, 22.218], [8.117, 9.64, 19.594], [6.358, 10.55, 20.173], [4.788, 3.912, 19.674], [2.948, 6.409, 18.055], [6.367, 5.534, 20.071], [8.142, 1.217, 14.608], [4.766, 5.052, 17.959], [4.662, 8.171, 23.32], [1.161, 2.922, 23.322], [-0.59, 9.467, 23.698], [4.753, 9.51, 19.468], [3.245, 2.717, 19.306], [9.706, 2.937, 19.481], [8.161, 1.446, 21.932], [1.017, 9.308, 19.7], [4.66, 9.419, 21.735], [6.253, 6.616, 18.177], [9.624, 8.226, 19.543], [4.662, 6.696, 21.93], [1.2, 2.332, 18.024], [6.409, 9.467, 23.695], [2.749, 8.158, 16.86], [6.411, 4.218, 23.696], [6.764, 8.428, 18.74], [-0.592, 4.218, 23.693], [-0.589, 5.586, 22.22], [8.162, 8.171, 23.323], [8.162, 6.698, 21.932], [-0.545, 10.747, 20.103], [8.134, 4.24, 19.616], [0.692, 10.159, 17.921], [1.065, 9.21, 16.2], [1.814, 8.206, 14.499], [6.557, 3.076, 19.314], [10.003, 9.944, 15.486], [8.296, 6.735, 14.761], [3.389, 3.091, 11.154], [6.6, 10.07, 16.166], [0.028, 7.604, 16.754], [7.686, 2.957, 15.389], [0.099, 0.888, 13.193], [5.275, 5.079, 14.058], [4.378, 7.366, 13.403], [9.267, 10.411, 13.723], [4.444, 7.524, 18.94], [9.928, 8.484, 13.362], [7.799, 9.972, 12.382], [3.546, 1.039, 13.868], [3.964, 7.772, 15.275], [1.305, 4.224, 15.461]]}, "run_times": ["melt and quench of 2 cells with the learned potential PET-MAD, 64 runs (164 atoms): 2,117 to 5,622 s each on 4 vCPUs (AMD EPYC, Intel Xeon).", "r²SCAN relaxation, 128 runs (164 atoms): 115 to 777 s each on 16 vCPUs (AMD EPYC, Intel Xeon).", "HSE06 single point, 4 runs (164 atoms): 643 to 810 s each on 16 vCPUs (AMD EPYC)."]}